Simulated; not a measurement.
{"formula": "Bi2MgPtO6", "space_group": "P2_1/c", "property": "relaxed structure and formation energy", "method": {"name": "r²SCAN", "program": "dft", "known_error": "On oxides and halides in our tests, it missed measured formation enthalpies by 0.07 eV per atom and volumes by 1% on average. Its competing phases and elements may have used any of our builds. Put on one zero, their energies agreed within 0.13 meV per atom in nine of ten, but about one magnetic run in fifty ended in another state."}, "notes": ["A learned potential took the relaxation's first steps, and DFT finished it. No distortion of lower symmetry was looked for, except any that an order of spins or orbitals brings, so the crystal may be unstable against one.", "The values with spin–orbit coupling rest on a further run, with no atom moved. All the others leave it out. In our tests on four compounds of Pb, formation energies lay 0.12 eV per atom below measured enthalpies on average without the coupling, and 0.03 below with it.", "The hull is built from a list of measured and predicted phases of these elements, in the same method. Most of those were relaxed by a learned potential and then loosely by DFT, which in a few left the potential's cell as it was.", "In our tests the cohesive energies of 22 transition metals missed by 0.4 eV per atom on average, and a compound carries its elements' errors in proportion.", "Without spin–orbit coupling, which lowers free atoms of Tl, Pb, Bi and Po, the cohesive energy is too high.", "A label such as O1 counts that element's sites, in the structure's order.", "The formation energy is relative to rhombohedral Bi, hcp Mg, fcc Pt and O₂ molecules.", "Our list of phases has no other structure of this formula, so none was compared.", "In our tests on compounds of Rh, Ir, Pd, Pt or Au with oxygen or a halogen, the gap in r²SCAN was typically 30 to 50% narrower than HSE06's, which may itself be too wide.", "With spin–orbit coupling a gap in r²SCAN is usually too narrow, so it needn't be nearer the real one than the gap without."], "structure": {"cell": {"a": 5.541, "b": 5.76, "c": 9.509, "beta": 123.99}, "sites": [["Bi", "4e", 0.2332, 0.0658, 0.7281], ["Mg", "2a", 0, 0, 0], ["Pt", "2d", 0.5, 0, 0.5], ["O", "4e", 0.1632, 0.0387, 0.2563], ["O", "4e", 0.2076, 0.6806, 0.0215], ["O", "4e", 0.3447, 0.2259, 0.0615]], "relaxed_in": "r²SCAN", "before_relaxation": {"source": "a calculated one from the Alexandria database", "space_group": "P2_1/c", "cell": {"a": 5.578, "b": 5.832, "c": 9.596, "beta": 124.13}, "sites": [["Bi", "4e", 0.2386, 0.0646, 0.7311], ["Mg", "2a", 0, 0, 0], ["Pt", "2d", 0.5, 0, 0.5], ["O", "4e", 0.1563, 0.0399, 0.2558], ["O", "4e", 0.209, 0.6799, 0.0252], ["O", "4e", 0.3546, 0.2202, 0.0642]]}}, "values": {"formation_energy_eV_per_atom": -1.439, "energy_above_hull_meV_per_atom": 20, "cohesive_energy_eV_per_atom": 4.34, "band_gap_eV": 1.81, "gap_is_direct": false, "least_direct_gap_eV": 1.98, "density_g_per_cm3": 9.68, "volume_Å3_per_atom": 12.58, "magnetic_order": "none", "formation_energy_with_spin_orbit_eV_per_atom": -1.357, "band_gap_with_spin_orbit_eV": 1.7, "least_direct_gap_with_spin_orbit_eV": 1.77, "dimensions_of_bonding": 3, "is_polar": false, "nearest_neighbours_Å": {"Pt–O": 2.02, "Mg–O": 2.08, "Bi–O": 2.33}, "neighbours": {"Bi": "8 O (5 at 2.33 to 2.36, 1 at 2.66 and 2 at 3.01 to 3.03 Å) [1 more O at 3.32 Å]", "Mg": "6 O (2 at 2.08, 2 at 2.11 and 2 at 2.12 Å) [MgO₆ octahedron, angles 81 to 99°]", "Pt": "6 O (2 at 2.02 and 4 at 2.03 Å) [PtO₆ octahedron, angles 83 to 97°]", "O1": "1 Pt at 2.02 Å, 1 Mg at 2.08 Å and 2 Bi at 2.35 and 2.36 Å", "O2": "1 Pt at 2.03 Å, 1 Mg at 2.12 Å and 3 Bi (2 at 2.36 and 1 at 3.03 Å)", "O3": "1 Pt at 2.03 Å, 1 Mg at 2.11 Å and 3 Bi (1 at 2.33, 1 at 2.66 and 1 at 3.01 Å)"}, "shortest_distances_of_other_pairs_Å": {"Bi–Mg": 3.08, "Bi–Pt": 3.26, "Bi–Bi": 3.68, "Mg–Pt": 3.94}, "lowest_mixture_of_other_formulas": [{"formula": "Bi3Pt3O11", "space_group": "Pn-3", "share_of_atoms": 0.464, "formation_energy_eV_per_atom": -0.992, "structure_is_from": "the Materials Project"}, {"formula": "Bi2O3", "space_group": "P2_1/c", "share_of_atoms": 0.273, "formation_energy_eV_per_atom": -1.284, "structure_is_from": "the Materials Project"}, {"formula": "MgO", "space_group": "Fm-3m", "share_of_atoms": 0.2, "formation_energy_eV_per_atom": -2.973, "structure_is_from": "the Materials Project"}, {"formula": "BiPt2O4", "space_group": "I4_1/a", "share_of_atoms": 0.064, "formation_energy_eV_per_atom": -0.863, "structure_is_from": "our own calculations"}], "energy_above_that_mixture_meV_per_atom": 20}, "notes_on_the_results": {"notes": ["Through its 8 O, Bi shares faces with 1 Mg and 1 Pt, edges with 4 Bi, 2 Mg and 2 Pt, and corners with 6 Bi, 1 Mg and 1 Pt. Through its 6 O, Mg shares faces with 2 Bi, edges with 4 Bi, and corners with 2 Bi and 6 Pt. Through its 6 O, Pt shares faces with 2 Bi, edges with 4 Bi, and corners with 2 Bi and 6 Mg.", "No moments survive from a start with parallel spins.", "The band gap is indirect, from the zone-boundary point k = (0.5, 0, 0) to the zone-boundary point k = (0.5, 0.5, −0.5). The least direct gap lies at the zone-boundary point k = (0.5, 0.5, −0.5). Here k is in the reciprocal axes of the conventional cell."]}, "run_times": {"relaxation_and_ground_state": ["The learned potential PET-MAD, first guess at the structure, which DFT may not use (20 atoms): 8 s on 4 vCPUs (Intel Xeon).", "r²SCAN single point, 2 runs (20 atoms): 8 s (24 k-points) and 21 s (36 k-points, spin-polarised) on 4 vCPUs (AMD EPYC).", "r²SCAN single point (20 atoms, 160 k-points): 15 s on 16 vCPUs (AMD EPYC).", "r²SCAN relaxation (20 atoms, 36 k-points, 7 steps): 13 s on 16 vCPUs (AMD EPYC).", "r²SCAN single point with band energies, 2 runs (20 atoms, 36 k-points): 10 s (bands at 55 k-points) and 12 s (bands at 92 k-points) on 16 vCPUs (AMD EPYC).", "r²SCAN+SOC single point with band energies, 2 runs (20 atoms, 24 k-points): 15 s (bands at 12 k-points) and 17 s (with a search for the band edges over many further k-points) on 16 vCPUs (AMD EPYC).", "Together these used 24 vCPU-minutes."]}}